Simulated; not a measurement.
{"formula": "Rb4K2SbAs", "space_group": "P-6m2", "property": "electric field gradients and quadrupole couplings", "method": {"name": "r²SCAN+rVV10", "program": "dft", "known_error": "In our tests on 74 crystals, 83 quadrupole couplings of various elements lay typically 10% from the measured ones, and within 25% four times in five, though small ones can be far off."}, "notes": ["The gradients are for atoms at rest. Vzz is the tensor's principal value of largest size. A coupling is the size of eQVzz/h, for the isotope's tabulated quadrupole moment Q (Stone, IAEA, INDC(NDS)-0833, 2021). A site's number counts its element's sites in the structure's order.", "Spin–orbit coupling is left out, which can move the gradients at and beside Sb. In our tests it moved some heavy elements' by next to nothing, and Bi's in Bi₂Se₃ by over half."], "caution": "The crystal's structure or ground state is in some doubt; see the notes after the results.", "structure": {"cell": {"a": 5.988, "c": 10.992}, "sites": [["Rb", "2g", 0, 0, 0.3387], ["Rb", "2h", "1/3", "2/3", 0.1724], ["K", "1e", "2/3", "1/3", 0], ["K", "1f", "2/3", "1/3", 0.5], ["Sb", "1a", 0, 0, 0], ["As", "1d", "1/3", "2/3", 0.5]], "relaxed_in": "r²SCAN+rVV10", "starting_structure": "a calculated one from the Open Quantum Materials Database"}, "values": {"sites": {"Rb1": {"Vzz_1e21_V_per_m2": -2.14, "asymmetry": 0.0, "isotope": "87Rb", "quadrupole_coupling_size_MHz": 6.92, "highest_NQR_line_MHz": 3.46}, "Rb2": {"Vzz_1e21_V_per_m2": -3.32, "asymmetry": 0.0, "isotope": "87Rb", "quadrupole_coupling_size_MHz": 10.7, "highest_NQR_line_MHz": 5.36}, "K1": {"Vzz_1e21_V_per_m2": 4.3, "asymmetry": 0.0, "isotope": "39K", "quadrupole_coupling_size_MHz": 6.28, "highest_NQR_line_MHz": 3.14}, "K2": {"Vzz_1e21_V_per_m2": 3.86, "asymmetry": 0.0, "isotope": "39K", "quadrupole_coupling_size_MHz": 5.62, "highest_NQR_line_MHz": 2.81}, "Sb": {"Vzz_1e21_V_per_m2": 4.99, "asymmetry": 0.0, "isotope": "121Sb", "quadrupole_coupling_size_MHz": 65.6, "highest_NQR_line_MHz": 19.7}, "As": {"Vzz_1e21_V_per_m2": 0.3, "asymmetry": 0.0, "Vzz_axis": "along c (towards a neighbouring Rb)", "isotope": "75As", "quadrupole_coupling_size_MHz": 2.22, "highest_NQR_line_MHz": 1.11}}}, "ground_state": {"method": "r²SCAN+rVV10", "program": "dft", "energy_above_hull_meV_per_atom": 6, "magnetic_order": "none"}, "notes_on_the_results": {"notes": ["By Löwdin's projections, As's p orbital along the axis of Vzz holds 1.57 electrons, and the two across it 1.58 each on average. These counts move charge from anions to cations, so they compare only between sites with like neighbours, and to about 0.03 electron. In our tests an imbalance of under 0.2 electron followed the gradient poorly.", "The remaining notes are on the crystal's structure and ground state.", "In r²SCAN+rVV10, a gap as narrow as this crystal's is often half the real one, or less."]}, "run_times": {"this_property": ["r²SCAN+rVV10 single point with electric field gradients (8 atoms, 196 k-points): 30 s on 4 vCPUs (Intel Xeon).", "r²SCAN+rVV10 single point (8 atoms, 196 k-points): 36 s on 4 vCPUs (Intel Xeon).", "Together these used 4.4 vCPU-minutes."]}}